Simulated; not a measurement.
{"material": "amorphous SiO₂/largely crystalline HfO₂ with an oxide layer of 75% Sn and 25% W", "family": "dipole layers between amorphous silica and largely crystalline hafnia", "design": {"dopant": "Sn", "codopant": "W", "share": 25}, "added_cations_1e14_per_cm2": {"Sn": 5.44, "W": 1.81}, "method": "Learned potentials made this structure. NEP89 quenched the two films, and PET-MAD relaxed them, and then, with every mass set to 25 u, melted the middle of the stack at 5000 K, held it at 3200 K for 4.5 ps, cooled it to 1400 K in 9 ps and then to 100 K, and relaxed it. r²SCAN at 500 eV (PAW, Γ point, dipole correction) then relaxed it for up to 12 steps, towards 0.12 eV/Å. Atoms tagged 0 stayed where the potentials put them, and those tagged 2 moved as one body. The undoped stacks' and crystalline oxides' values were calculated beforehand in the DFT code, with the same PAW files. A threshold shift is the vacuum step of a blank, which is the same stack with a layer of HfO₂, less this stack's.", "check_against_measurements": "This method missed its check: for six elements, differences between mean shifts were 0.32 V off, where 0.25 was allowed and predicting no change gives 0.44. That supports a large change's direction, and not its size. The other quantities are unchecked. No measured shift was compared for Sn. No measured shift was compared for W.", "limits": "There is no silicon channel, gate metal or fixed charge, and the layer was put at the interface by hand. The potentials have no explicit long-range electrostatics. PET-MAD's energies favour large dipoles more than r²SCAN's do, so it probably exaggerates differences between layers. The slab's free faces can set its gap. The melt's height is fixed by an assumed volume for each oxide, which the added thickness mostly repeats.", "note": "This is one small glass. Its step scatters from glass to glass by 0.6 to 1.2 V, depending on the layer, so only the mean of many is a prediction. A state's shares are as the DFT code divides it among the atoms, and another division would give other shares.", "zero_of_the_shifts": "The blank only adds HfO₂ to HfO₂, which should shift nothing, yet its vacuum step lies 0.26 ± 0.05 V from that of the stack with no layer, for an unknown cause. So the zero of these shifts is unsure by about that much, and those from the blank were mostly more negative than the measured ones. This layer's mean shift is negative from the blank and positive from the stack with no layer, so the calculation doesn't show which way it moves a threshold.", "threshold_shift_of_all_cells_V": {"mean": -0.111, "standard_error": 0.076, "cells": 116, "mean_from_the_stack_with_no_layer": 0.153}, "r2SCAN": {"vacuum_step_hafnia_less_silica_eV": -1.364, "slab_gap_eV": 2.483, "highest_filled_state_shares": {"Si": 0.0, "O": 0.95, "Hf": 0.05, "Sn": 0.0, "W": 0.0}, "lowest_empty_state_shares": {"Si": 0.02, "O": 0.4, "Hf": 0.01, "Sn": 0.01, "W": 0.57}, "threshold_shift_V": -0.144, "largest_force_left_eV_per_angstrom": 0.51, "dopants": {"Sn": {"effective_coordination_number": 4.53, "oxygen_bond_angstrom": 2.029, "share_of_its_oxygens_on_Si": 0.48, "share_of_its_oxygens_on_Hf": 0.38}, "W": {"effective_coordination_number": 4.97, "oxygen_bond_angstrom": 1.86, "share_of_its_oxygens_on_Si": 0.2, "share_of_its_oxygens_on_Hf": 0.5}}, "Si_O_Si_bridges": 41, "oxygens_on_one_Si": 14, "O_O_bonds": 1}, "structure_from_the_learned_potentials": {"cell_angstrom": [10.5, 10.5, 30.0], "elements": "Si O O O O O O Si O Si O O Si O Si Si O O O O O O O Si O Si Si Si O Si O O Si O Si O O O Si Si O O O O O O Si Si O O O O O O Si Si O O O O O Si Si O O O O Si O Si O Si O Hf Hf O Hf Hf Hf O O Hf Hf O O Hf Hf O Hf O O O O O O O Hf O Hf Hf O O O Hf O O O O O O Hf O O Hf O O O Hf O O O Hf O O O Hf O Hf O O O O O O O Hf Hf O Hf Hf O O O O O O O O O O Sn O O O O O O O W O Sn O Sn Sn O O W Sn Sn O", "tags": "00010101010100010110011010101001110000010110100111100011001011001011111012222121222122121121212221111221221122111111122222211221112121211221211111111111111111111111111111", "positions_angstrom": [[4.192, 7.309, 6.506], [10.113, 2.678, 7.182], [5.676, 0.878, 5.384], [4.424, 4.631, 12.677], [7.445, 2.252, 6.89], [6.088, 6.727, 12.709], [2.158, 2.069, 6.661], [5.436, 10.02, 11.075], [2.629, 6.923, 6.279], [10.094, 4.155, 12.335], [1.363, 6.406, 8.607], [9.852, 7.324, 10.173], [7.486, 5.762, 8.841], [6.693, 7.176, 8.727], [5.198, 10.013, 6.203], [8.069, 0.372, 9.985], [8.448, 8.192, 6.64], [7.779, 5.618, 10.417], [6.859, 8.019, 17.135], [10.499, 6.681, 6.239], [5.989, 3.708, 5.516], [3.119, 2.924, 11.272], [1.89, 9.363, 12.172], [3.377, 1.341, 7.456], [8.277, 1.366, 14.043], [1.363, 6.176, 6.979], [9.2, 1.334, 12.688], [5.959, 2.256, 6.266], [5.12, 10.392, 15.242], [1.162, 3.162, 7.342], [6.44, 9.789, 7.224], [8.223, 7.876, 12.069], [0.937, 7.412, 9.821], [8.777, 0.363, 11.449], [8.837, 1.728, 7.487], [5.156, 6.067, 6.147], [8.263, 9.516, 9.043], [6.666, 4.734, 7.886], [5.213, 7.354, 9.344], [8.821, 6.645, 11.201], [4.788, 8.552, 5.6], [4.393, 2.034, 13.657], [4.785, 6.196, 10.444], [4.737, 2.256, 7.366], [6.484, 0.509, 10.313], [1.644, 3.34, 8.898], [6.424, 5.077, 6.292], [4.003, 1.067, 15.004], [4.03, 0.204, 11.336], [2.263, 3.298, 13.751], [10.412, 4.236, 13.969], [8.926, 6.031, 8.157], [8.643, 1.626, 9.094], [3.774, 10.405, 6.872], [3.617, 3.196, 12.8], [6.89, 8.128, 12.968], [4.245, 7.67, 8.104], [7.83, 5.786, 5.792], [5.178, 8.723, 10.162], [1.404, 4.589, 6.656], [1.586, 6.898, 11.229], [2.092, 7.746, 12.509], [8.938, 6.659, 6.647], [8.978, 0.225, 6.875], [9.129, 2.883, 12.153], [2.813, 1.052, 8.954], [1.013, 1.426, 10.746], [1.67, 2.878, 10.471], [9.472, 5.62, 12.242], [4.701, 6.144, 12.109], [6.112, 9.442, 12.442], [8.029, 9.513, 7.432], [2.896, 2.367, 19.046], [9.54, 1.447, 24.189], [4.292, 9.28, 23.088], [0.794, 7.841, 24.613], [6.041, 1.445, 24.19], [0.746, 8.7, 19.095], [9.54, 6.696, 24.188], [4.304, 9.574, 21.026], [2.542, 8.164, 22.796], [7.79, 9.283, 23.091], [2.542, 6.693, 24.185], [2.583, 7.292, 19.988], [0.788, 5.401, 24.555], [0.791, 4.03, 23.087], [9.498, 5.022, 20.313], [7.786, 5.403, 24.562], [4.05, 8.535, 19.332], [0.465, 9.317, 20.969], [7.792, 2.595, 24.615], [3.597, 7.201, 12.661], [6.042, 2.916, 22.8], [7.858, 1.426, 20.282], [7.792, 7.844, 24.616], [4.291, 7.842, 24.614], [7.79, 4.033, 23.089], [10.089, 9.91, 15.477], [7.352, 8.176, 19.312], [6.006, 0.494, 20.441], [5.819, 9.594, 18.978], [2.541, 2.913, 22.794], [4.289, 2.592, 24.614], [2.696, 0.952, 20.449], [7.786, 0.154, 24.564], [9.529, 0.194, 22.604], [2.538, 4.935, 15.667], [8.679, 5.362, 18.191], [0.794, 2.592, 24.613], [2.537, 0.189, 22.603], [2.53, 5.342, 20.276], [7.691, 4.091, 20.946], [4.266, 4.629, 20.965], [4.436, 2.97, 18.015], [5.205, 4.426, 16.523], [0.236, 4.793, 16.56], [7.944, 0.073, 16.731], [0.792, 9.28, 23.087], [9.54, 8.168, 22.8], [6.036, 0.193, 22.604], [0.788, 0.151, 24.557], [4.291, 4.031, 23.087], [2.538, 5.439, 22.602], [0.188, 6.401, 19.335], [5.532, 7.107, 19.631], [6.042, 6.693, 24.189], [6.035, 5.442, 22.602], [6.14, 5.412, 20.502], [0.891, 1.607, 20.942], [10.268, 10.418, 18.753], [4.292, 0.15, 24.559], [6.089, 4.245, 18.895], [6.042, 8.166, 22.8], [7.713, 9.424, 20.858], [9.529, 5.443, 22.603], [7.641, 2.933, 18.914], [9.785, 0.644, 20.511], [9.541, 2.917, 22.8], [2.541, 1.444, 24.187], [9.05, 1.364, 15.849], [4.291, 5.4, 24.558], [7.917, 6.574, 20.408], [1.047, 7.47, 17.326], [2.481, 9.87, 19.06], [2.594, 0.301, 14.776], [9.187, 8.139, 18.202], [7.172, 8.425, 14.551], [4.478, 1.633, 20.988], [1.419, 8.909, 9.47], [5.884, 1.748, 18.679], [2.273, 10.421, 10.447], [3.981, 7.971, 17.316], [4.831, 6.824, 15.167], [9.254, 6.912, 15.905], [0.149, 0.91, 13.251], [0.807, 4.013, 11.301], [3.298, 4.998, 18.366], [0.593, 2.28, 15.891], [10.115, 6.289, 17.412], [0.866, 4.465, 20.982], [3.895, 5.981, 16.71], [9.559, 3.238, 19.388], [7.116, 4.636, 15.83], [1.049, 9.859, 14.092], [1.288, 7.836, 13.927], [3.939, 2.023, 16.305], [1.199, 3.805, 15.189], [8.548, 8.757, 16.238], [5.393, 8.572, 15.884], [8.01, 2.845, 16.824]]}, "structure_after_r2SCAN": {"cell_angstrom": [10.5, 10.5, 30.0], "elements": "Si O O O O O O Si O Si O O Si O Si Si O O O O O O O Si O Si Si Si O Si O O Si O Si O O O Si Si O O O O O O Si Si O O O O O O Si Si O O O O O Si Si O O O O Si O Si O Si O Hf Hf O Hf Hf Hf O O Hf Hf O O Hf Hf O Hf O O O O O O O Hf O Hf Hf O O O Hf O O O O O O Hf O O Hf O O O Hf O O O Hf O O O Hf O Hf O O O O O O O Hf Hf O Hf Hf O O O O O O O O O O Sn O O O O O O O W O Sn O Sn Sn O O W Sn Sn O", "tags": "00010101010100010110011010101001110000010110100111100011001011001011111012222121222122121121212221111221221122111111122222211221112121211221211111111111111111111111111111", "positions_angstrom": [[4.192, 7.309, 6.506], [10.113, 2.678, 7.182], [5.676, 0.878, 5.384], [4.502, 4.609, 12.645], [7.445, 2.252, 6.89], [6.176, 6.698, 12.571], [2.158, 2.069, 6.661], [5.454, 10.016, 11.063], [2.629, 6.923, 6.279], [10.194, 4.154, 12.259], [1.363, 6.406, 8.607], [9.898, 7.339, 10.127], [7.486, 5.762, 8.841], [6.693, 7.176, 8.727], [5.198, 10.013, 6.203], [8.077, 0.366, 9.965], [8.448, 8.192, 6.64], [7.824, 5.599, 10.407], [6.986, 7.942, 16.943], [10.499, 6.681, 6.239], [5.989, 3.708, 5.516], [3.277, 2.924, 11.15], [1.908, 9.328, 12.13], [3.377, 1.341, 7.456], [8.159, 1.457, 13.874], [1.363, 6.176, 6.979], [9.186, 1.371, 12.599], [5.959, 2.256, 6.266], [5.208, 10.385, 15.166], [1.162, 3.162, 7.342], [6.44, 9.789, 7.224], [8.304, 7.874, 11.984], [0.978, 7.422, 9.799], [8.844, 0.343, 11.399], [8.837, 1.728, 7.487], [5.156, 6.067, 6.147], [8.263, 9.516, 9.043], [6.666, 4.734, 7.886], [5.213, 7.354, 9.344], [8.89, 6.624, 11.142], [4.788, 8.552, 5.6], [4.562, 2.031, 13.571], [4.792, 6.164, 10.396], [4.737, 2.256, 7.366], [6.5, 0.516, 10.324], [1.644, 3.34, 8.898], [6.424, 5.077, 6.292], [4.1, 1.045, 14.871], [4.051, 0.2, 11.357], [2.338, 3.101, 13.587], [10.506, 4.166, 13.904], [8.926, 6.031, 8.157], [8.643, 1.626, 9.094], [3.774, 10.405, 6.872], [3.742, 3.149, 12.689], [6.96, 8.095, 12.842], [4.245, 7.67, 8.104], [7.83, 5.786, 5.792], [5.154, 8.726, 10.155], [1.404, 4.589, 6.656], [1.634, 6.879, 11.193], [2.154, 7.7, 12.473], [8.938, 6.659, 6.647], [8.978, 0.225, 6.875], [9.221, 2.9, 12.024], [2.813, 1.052, 8.954], [1.12, 1.431, 10.861], [1.774, 2.862, 10.452], [9.577, 5.62, 12.188], [4.756, 6.118, 12.051], [6.148, 9.411, 12.405], [8.029, 9.513, 7.432], [3.542, 2.24, 19.26], [9.681, 1.529, 23.868], [4.434, 9.362, 22.767], [0.935, 7.923, 24.291], [6.182, 1.527, 23.868], [0.801, 8.755, 18.795], [9.681, 6.778, 23.867], [4.382, 9.684, 20.664], [2.683, 8.246, 22.474], [7.931, 9.365, 22.77], [2.683, 6.775, 23.864], [2.752, 7.291, 19.697], [0.929, 5.483, 24.234], [0.932, 4.112, 22.765], [9.672, 5.022, 20.097], [7.927, 5.485, 24.24], [4.171, 8.52, 18.978], [0.91, 9.568, 20.656], [7.933, 2.677, 24.294], [3.668, 7.185, 12.61], [6.183, 2.998, 22.479], [7.917, 1.511, 20.034], [7.934, 7.927, 24.295], [4.432, 7.924, 24.293], [7.931, 4.115, 22.768], [10.26, 9.78, 15.42], [7.476, 8.173, 19.04], [6.19, 0.473, 20.047], [5.927, 9.615, 18.607], [2.682, 2.995, 22.473], [4.43, 2.674, 24.293], [2.609, 0.595, 20.244], [7.928, 0.236, 24.243], [9.67, 0.276, 22.283], [2.705, 4.957, 15.266], [8.981, 5.125, 18.089], [0.935, 2.674, 24.292], [2.678, 0.271, 22.282], [2.697, 5.369, 20.019], [7.848, 4.13, 20.625], [4.439, 4.644, 20.648], [4.734, 3.068, 17.702], [5.416, 4.322, 16.136], [0.559, 4.764, 16.482], [8.056, -0.002, 16.424], [0.933, 9.362, 22.766], [9.681, 8.25, 22.479], [6.178, 0.275, 22.283], [0.929, 0.233, 24.236], [4.432, 4.113, 22.766], [2.679, 5.521, 22.281], [0.306, 6.488, 19.162], [5.648, 7.146, 19.383], [6.183, 6.775, 23.867], [6.176, 5.524, 22.281], [6.291, 5.447, 20.199], [1.135, 1.762, 20.62], [10.296, 10.479, 18.54], [4.433, 0.232, 24.238], [6.289, 4.318, 18.539], [6.183, 8.248, 22.479], [7.737, 9.485, 20.528], [9.67, 5.525, 22.282], [7.857, 3.007, 18.59], [9.92, 0.993, 20.19], [9.682, 3.0, 22.479], [2.682, 1.526, 23.866], [9.204, 1.262, 15.541], [4.432, 5.482, 24.237], [8.06, 6.598, 20.114], [1.176, 7.443, 17.094], [2.571, 9.811, 18.607], [2.696, 0.304, 14.6], [9.321, 8.113, 17.981], [7.302, 8.402, 14.411], [4.386, 1.771, 20.412], [1.477, 8.912, 9.45], [6.117, 1.798, 18.35], [2.319, 10.405, 10.429], [4.084, 7.868, 17.034], [5.074, 6.788, 14.94], [9.326, 6.752, 15.764], [0.019, 0.908, 13.432], [0.963, 4.018, 11.31], [3.466, 4.854, 18.055], [0.734, 2.24, 15.809], [10.3, 6.234, 17.232], [1.039, 4.485, 20.658], [4.059, 5.892, 16.369], [9.749, 2.988, 19.3], [7.2, 4.258, 15.173], [1.151, 9.824, 14.004], [1.391, 7.795, 13.901], [3.952, 2.019, 16.178], [1.36, 3.722, 15.031], [8.669, 8.651, 16.021], [5.544, 8.547, 15.701], [8.208, 2.82, 16.508]]}, "run_times": ["melt and quench of 2 cells with the learned potential PET-MAD, 64 runs (170 atoms): 2,104 to 5,144 s each on 4 vCPUs (AMD EPYC, Intel Xeon).", "r²SCAN relaxation, 128 runs (170 atoms): 124 to 938 s each on 16 vCPUs (AMD EPYC, Intel Xeon).", "HSE06 single point, 3 runs (170 atoms): 432 to 1,078 s each on 16 vCPUs (AMD EPYC, Intel Xeon)."]}